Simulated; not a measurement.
{"formula": "NbPd5P", "space_group": "P4/mmm", "property": "magnetic moments under pressure", "method": {"name": "r²SCAN, from cells of slightly less and more volume with the shape and atoms relaxed, at 0 K", "program": "dft", "known_error": "In our tests of r²SCAN on three strongly magnetic metals, the net moment's fall with pressure was within 12% of the measured one in two of them, but three times too small in YFe₂, and in 29 crystals whose d ln m/d ln V was 1 or more, another meta-GGA found no magnetic order in half, and typically differed by a factor of two in the rest."}, "caution": "The crystal's structure or ground state is in some doubt; see the notes after the results.", "values": {"log_moment_slope_with_log_volume": null, "hydrostatic_bulk_modulus_GPa": 190}, "structure": {"cell": {"a": 3.951, "c": 6.854}, "sites": [["Nb", "1a", 0, 0, 0], ["Pd", "1c", 0.5, 0.5, 0], ["Pd", "4i", 0, 0.5, 0.2892], ["P", "1d", 0.5, 0.5, 0.5]], "relaxed_in": "r²SCAN", "starting_structure": "a calculated one from the Alexandria database"}, "ground_state": {"method": "r²SCAN", "program": "dft", "energy_above_hull_meV_per_atom": 75, "magnetic_order": "ferromagnetic", "kind_of_order_is_decided_in_this_method": false}, "notes_on_the_results": {"notes": ["With 2% less and more volume (steps of 0.02 in ln V), and the shape and atoms relaxed, in the same magnetic order, the pressure changes by +4.04 and −3.57 GPa, which is a bulk modulus of 190 GPa. Each 1% of volume changes a by 0.34% and c by 0.33%.", "The moments are too weak for a slope, at 0.047 μB per atom. From the squeezed cell to the stretched one, the integral of the spin density's size is 0.033, 0.047 and 0.087 μB per atom.", "The remaining notes are on the crystal's structure and ground state.", "The magnetic order is undecided, since the lowest states are too close to rank with confidence. DFT often gives a metal weak moments that the real one lacks, so this one's may not be real."]}, "run_times": {"this_property": ["r²SCAN relaxation in a fixed cell, 7 runs (14 atoms, 400 k-points, spin-polarised, 3 steps): 51 to 77 s each on 16 vCPUs (Intel Xeon), summing to 7.3 min."]}}